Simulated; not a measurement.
{"property": "adsorption energy", "adsorbate": "MeSH", "adsorbate_name": "methanethiol", "adsorbate_formula": "CH4S", "surface": "bare α-MoO₃(010)", "series": ["Adsorption of H2S and the thiols, RSH, on bare α-MoO₃(010), changing the group R", "Adsorption of MeSH on bare oxides, changing the oxide"], "definition": "The energy of the slab with one adsorbate, less those of the relaxed clean slab and the free adsorbate, so that a negative one means binding. It has no zero-point, thermal or spin–orbit term.", "method": "Plane-wave PAW DFT, with a dipole correction and Gaussian smearing of 0.01 eV, extrapolated to none. r²SCAN+rVV10 relaxed the slabs at a cutoff of 570 eV with a shifted 2×2 mesh. rev-vdW-DF2, RPBE-D3 and HSE06-D3 are self-consistent single points on those structures, at 510 eV. D3 is the dftd3 library's, with zero damping for RPBE and Becke–Johnson damping for HSE06. The free adsorbate is in a box, at Γ. The DFT code's cutoffs are the middle of a smooth edge, and its single points have its search for lower electronic states. The slab's runs have no spin, and that with the adsorbate was tested for a magnetic state. This state may have a partly filled band, so it and the clean slab also had single points with a shifted 4×4 mesh. Those move its energy in r²SCAN+rVV10 only by 0.00 eV, and the first mesh's values are kept.", "slab": "The slab was cut from the bulk crystal, with one double layer of octahedra, of which the lower Mo and two in three of their O are held. Its cell has 54 O and 18 Mo, and one adsorbate on one side, which is 0.77 per nm².", "search": "The learned potential PET-MAD with D3 proposed poses from 80 starts and 48 further moves. DFT took a few steps in 10 trials, and went on to relax 5. The search was for the whole molecule, and didn't look for its reactions, whose products may lie much lower. Starts were put in contact, so a barrier may lie between the gas and a structure here.", "known_errors": "Against 25 measured energies of small molecules on bare MgO, TiO₂ and ZnO, r²SCAN+rVV10 passed our check. It missed them by 0.12 eV on average (20% of their mean), always binding too strongly, and changes between like cases by 0.08 eV (23%). The other methods' errors in the energies were 9% in rev-vdW-DF2, 17% in RPBE-D3, 24% in HSE06-D3 and 19% in ωB97M-V. None of those adsorbates had S, so this case counts as unchecked. In 76 adsorptions of molecules on silicon and, less often, its oxide and nitride, mostly weak ones, the mean differences from our values corrected to CCSD(T) were 8% (0.05 eV) for r²SCAN+rVV10, 10% for rev-vdW-DF2, 12% for ωB97M-V, 15% for RPBE-D3 and 17% for HSE06-D3. In 70 random cases, two searches that were at least as thorough as this one differed by over 0.05 eV in five (by up to 1.2 eV, or about 50%), and in a sixth only one of them found a minimum with the molecule whole. So a lower structure is missed in a few per cent or more. In 25 cases, 1.3 to 2 times the area moved the energy by 0.02 eV on average (1%), and 0.19 at most. In 27 cases on nine crystalline faces, a slab half as thick again moved it by 0.01 eV on average (1%) and 0.08 at most, but on rutile TiO₂(110) the thickness moved it by up to 0.3 eV (12%).", "notes": ["The face's indices are those of the setting Pbnm. The slab is one sheet, which is too thin for a step that removes Mo."], "doubts": ["Some of these results are doubtful; see the notes after them."], "adsorption_energy_eV": {"r²SCAN+rVV10": -0.34, "rev-vdW-DF2": -0.3, "RPBE-D3": -0.3, "HSE06-D3": -0.32}, "agreement": "The 4 functionals agree on the sign. They span 0.04 eV, or 12% of r²SCAN+rVV10's value.", "in_r²SCAN+rVV10": {"geometry": {"about": "A bond here is a distance within 0.4 Å of the sum of two covalent radii, or 0.3 Å with H.", "binding": "No atom of it is within bonding distance of the surface, and it has no ordinary hydrogen bond.", "pair_that_comes_nearest_to_a_bond_ang": {"adsorbate S to surface O": 3.18}, "height_of_its_lowest_S_over_the_outermost_O_ang": 1.74, "its_most_changed_bonds_free_and_adsorbed_ang": {"S–C": [[1.813, 1.811]], "C–H": [[1.087, 1.088], [1.088, 1.087], [1.088, 1.088]], "S–H": [[1.342, 1.342]]}, "largest_move_in_the_slab_but_for_H_ang": {"O": 0.07}, "shortest_distance_to_its_periodic_images_ang": 8.56}, "parts_of_the_energy_eV": {"straining_the_slab": 0.01, "straining_the_adsorbate": 0.0, "joining_the_two_in_those_shapes": -0.35}, "rVV10's_term_within_the_whole_eV": -0.17, "bader_charges_e": {"net_on_the_adsorbate's_atoms": 0.1}, "dipole_of_the_free_adsorbate_debye": 1.59, "shift_of_the_vacuum_level_on_adsorption_eV": -0.4, "vibrations": {"about": "Harmonic and unscaled. The slab is fixed. Modes against the surface are rough, and those under 100 cm⁻¹ aren't listed.", "free_per_cm": [3139, 3135, 3045, 2685, 1483, 1469, 1348, 1098, 976, 801, 710, 241], "adsorbed_per_cm": [3153, 3135, 3045, 2689, 1476, 1461, 1341, 1092, 967, 803, 706, 296, 140], "change_of_zero_point_energy_on_adsorption_eV": 0.03}, "other_relaxed_structures": [{"binding": "Its S is bonded to 1 O of the surface. It donates 1 hydrogen bond.", "closest_bonds": ["adsorbate S (which had bonds to 1 C and 1 H) to surface O (which had bonds to 1 Mo), 1.54 Å"], "energy_from_the_same_zero_eV": 0.35}], "structure": {"about": "In Å, from the slab's nearest atom, with z along the outward normal.", "cell_ang": [[11.036, 0.0, 0.0], [0.0, 11.71, 0.0], [0.0, 0.0, 27.0]], "adsorbate": ["C 0.23 2.08 2.55", "S 1.84 1.92 1.74", "H -0.53 1.51 2.01", "H 0.29 1.75 3.59", "H -0.03 3.13 2.52", "H 1.99 0.60 1.93"], "nearest_atoms_of_the_slab": ["O 0.00 0.00 0.00", "O 0.01 3.98 0.01", "O 3.77 0.01 0.01", "O 3.78 3.99 0.01", "O 0.04 1.94 -1.85", "Mo 0.05 0.20 -1.66", "O -3.61 0.04 0.00", "Mo 3.73 0.20 -1.65", "O 3.73 1.94 -1.85", "O 1.89 -0.09 -2.18"]}}, "orbital_levels_from_the_vacuum_eV": {"about": "A thin slab's edges differ from a thick crystal's, and may be those of either face. An empty level within 1.2 eV of the vacuum is left out.", "r²SCAN+rVV10": {"clean_slab_over_the_whole_zone": {"highest_filled": -8.9, "lowest_empty": -6.58}, "free_adsorbate": {"highest_filled": -5.79}, "clean_slab_on_the_mesh": {"highest_filled": -9.01, "lowest_empty": -6.4}, "with_the_adsorbate_on_the_mesh": {"highest_filled": -6.16, "lowest_empty": -6.0, "shares_of_those_on_the_adsorbate": [0.92, 0.01]}}, "HSE06": {"clean_slab_over_the_whole_zone": {"highest_filled": -9.62, "lowest_empty": -6.35}, "free_adsorbate": {"highest_filled": -6.43}, "clean_slab_on_the_mesh": {"highest_filled": -9.74, "lowest_empty": -6.15}, "with_the_adsorbate_on_the_mesh": {"highest_filled": -6.58, "lowest_empty": -5.89, "shares_of_those_on_the_adsorbate": [0.95, 0.0]}}}, "notes_on_the_results": {"doubts": ["With the adsorbate the slab has little or no gap in r²SCAN+rVV10, so the energy may depend more than usual on the cell, the mesh and the functional."]}, "runs_below": "They are those on the slab with its adsorbate, and any that ran out of memory. The references' had like inputs, and are left out with their warnings. The first steps were stopped after six on purpose, which the DFT code can call a failure.", "run_times": ["search for poses with the learned potential PET-MAD-S 1.6.0 and D3 (78 atoms): 819 s on 16 vCPUs (Intel Xeon).", "r²SCAN+rVV10 first steps from several poses in the DFT code, 3 runs (78 atoms): 758 to 1,944 s each on 8 vCPUs (AMD EPYC, Intel Xeon).", "r²SCAN+rVV10 relaxation, 6 runs (78 atoms): 192 to 901 s each on 8 vCPUs (AMD EPYC, Intel Xeon).", "r²SCAN+rVV10 forces at displaced structures, for vibrations, in the DFT code (78 atoms): 2,115 s on 8 vCPUs (AMD EPYC).", "r²SCAN+rVV10 single point, 3 runs (78 atoms): 587 to 1,974 s each on 8 vCPUs (AMD EPYC).", "rev-vdW-DF2 and RPBE single points (78 atoms): 167 s on 8 vCPUs (Intel Xeon).", "run in the DFT code that needed more memory: 516 s on 8 vCPUs (AMD EPYC).", "HSE06 single point (78 atoms): 751 s on 16 vCPUs (Intel Xeon).", "r²SCAN+rVV10 single point (78 atoms): 216 s on 16 vCPUs (AMD EPYC)."]}